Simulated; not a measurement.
{"formula": "Sc2SeS2", "space_group": "Immm", "property": "point defect", "of": {"defect": "interstitial S"}, "method": {"name": "r²SCAN supercell at one k-point, searched from several starting structures in PBEsol, corrected for its size, and set against HSE06's band edges", "program": "VASP 6.6.1, with our DFT code for the band edges and the permittivity, and pydefect 0.10.1 for the correction", "known_error": "This sort of defect wasn't checked systematically, but donors' levels deeper than 0.1 eV were 0.4 eV from measured ones on average, and anion vacancies' 0.6 eV; formation energies were 0.5 eV off for Schottky and Frenkel pairs, nearly all in halides, and a like calculation of neutral oxygen vacancies was 0.8 eV off."}, "notes": ["Charges from +4 to −2 were calculated, in a supercell of 50 atoms whose images lie 10.9 Å apart. There, at one mean-value k-point, away from Γ, VASP relaxed 23 defect structures with PBEsol, and then, with r²SCAN, the best at each charge that the defect held. A relaxation stops, often at its first step in the second functional, once it is predicted to gain under 4 meV more in the first or 8 meV in the second, and that gain is counted. One that runs out of steps may have up to 50 meV left. The size correction (after Kumagai and Oba) uses a static permittivity of 15 to 22 by axis.", "The remaining notes are on the crystal's structure and ground state.", "The gap in r²SCAN is typically 20 to 30% too narrow, by our tests."], "values": {"host_band_gap_eV": 2.13, "stable_charges": [1, 0, -1], "transition_levels": [{"charges": "+1/0", "above_valence_band_eV": 0.04, "below_conduction_band_eV": 2.09}, {"charges": "0/-1", "above_valence_band_eV": 1.96, "below_conduction_band_eV": 0.17}], "formation_energy_with_fermi_level_at_valence_band_top_eV": {"+4": 1.45, "+3": 1.09, "+2": 1.03, "+1": 1.01, "0": 1.05, "-1": 3.0, "-2": 5.72}, "formation_energy_with_fermi_level_in_mid_gap_eV": 1.05, "growth_for_these_energies": {"favours_the_defect": "most", "chemical_potentials_from_elements_at_0_K_eV": {"S": -0.38}, "in_equilibrium_with": ["the phases into which the crystal would decompose, in its place", "elemental Se", "solid Sc₂S₃ from the Materials Project", "solid Sc₂Se₃ from the Materials Project"]}, "opposite_growth": {"chemical_potentials_from_elements_at_0_K_eV": {"S": -1.92}, "in_equilibrium_with": ["the phases into which the crystal would decompose, in its place", "solid Sc₂S₃ from the Materials Project", "solid Sc₃S₄ (structure by analogy)"], "adds_to_formation_energy_eV": 1.54}, "unpaired_electrons": {"+1": 1, "0": 0, "-1": 1}, "capture_of_a_carrier": {"charge_before": -1, "captures": "hole", "zero_phonon_line_eV": 1.96, "relaxation_energy_eV": 0.95, "mean_phonon_energy_meV": 30, "huang_rhys_factor": 31.7, "classical_barrier_to_nonradiative_capture_eV": 0.27, "emission_peak_if_radiative_eV": 1.0, "emission_width_at_300_K_eV": 0.55}}, "structure": {"cell": {"a": 3.765, "b": 5.112, "c": 11.86}, "sites": [["Sc", "4i", 0, 0, 0.1631], ["Se", "2b", 0, 0.5, 0.5], ["S", "4j", 0.5, 0, 0.3098]], "relaxed_in": "r²SCAN", "starting_structure": "a calculated one, made by putting other elements into a structure from the Materials Project or the Crystallography Open Database and relaxing it with the learned potential PET-OMat"}, "ground_state": {"method": "r²SCAN", "program": "our DFT code", "energy_above_hull_meV_per_atom": 13, "magnetic_order": "none"}, "notes_on_the_results": {"notes": ["Aligned by the mean electrostatic potential, HSE06's valence-band top lies 0.27 eV below r²SCAN's, and its conduction-band bottom 0.28 eV above r²SCAN's, whose gap is 1.59 eV with the supercell's settings. Unless it is said below, a deep level stays put while those edges move, so its depth changes by that edge's shift.", "At a charge of −1, with one unpaired electron and 74% of the atoms' spin on one S and one Se, it has 1 Se at 2.58 Å and 4 Sc at 2.74 to 2.78 Å, and one Se atom has moved 1.4 Å away from it. At a charge of 0, it has 1 Se at 2.23 Å, and one Se atom has moved 1.2 Å away from it. At a charge of +1, with one unpaired electron and 67% of the atoms' spin on one Se and two S, it has 1 Se at 2.21 Å, and one Se atom has moved 1.4 Å away from it.", "At a charge of +2 it or the atoms near it can rearrange, but the best such structure that was found misses being stable by 0.02 eV where it comes nearest: it has 1 S at 2.12 Å and 1 Se at 2.29 Å.", "These energies put the crystal 13 meV per atom above its competing phases of other formulas, which is within the functional's error, so it is taken as level with them, which narrows the chemical potentials' range or fixes them. From its element at 0 K, whatever else that would form, it costs 0.38 eV less.", "At a charge of −1 the defect can capture a hole from the valence-band top, which frees 1.96 eV. The atoms then move, by 3.3 amu^½ Å in mass-weighted distance, and give 0.95 eV to phonons, so the emission peaks at 1.00 eV. Of that relaxation, 0.14 eV is the correction for the cell's size, mostly for the ions' polarisation beyond it. The motion and its forces are only those within the cell. By the forces that set off that motion, the phonons' mean energy is 30 meV, and so the Huang–Rhys factor is 32. That makes the band 0.40 eV wide at half its height in the cold, and 0.55 eV at 300 K. The two states' parabolas cross 0.27 eV up, which is the classical barrier to capture without light. Any error in HSE06's gap passes into these energies. Stiff modes rule the phonons' mean energy, so the Huang–Rhys factor is a lower bound. In our tests in GaN, this method's emission peaks were 0.15 to 0.9 eV too low.", "At a charge of +4, +3 and −2, where it isn't stable, the last carriers may be the band's own, which only so small a cell holds near the defect. The size correction reaches 2.2 eV, so the energy at a charge of +4 is less sure. The level (+1/0) lies inside r²SCAN's own valence band, and would leave the gap if it moved with that edge to HSE06's. The level (0/−1) lies inside r²SCAN's own conduction band, and would leave the gap if it moved with that edge to HSE06's. The level (+1/0) lies so near the valence-band top that the charge +1 may not be stable. Each charge's spin was chosen at a k-point that splits degenerate levels, and in PBEsol unless another came close there, so a higher one may be the true one. Only its likeliest places were calculated, so a lower one may have been missed. Only the nearest neighbours are listed, so longer bonds may be left out."]}, "run_times": {"this_property": ["Our DFT code, r²SCAN single point (5 atoms, 72 k-points): 5 s on 4 vCPUs (AMD EPYC).", "Our DFT code, HSE06 single point with band energies (5 atoms, 72 k-points, bands at 3 k-points): 80 s on 16 vCPUs (AMD EPYC).", "Our DFT code, r²SCAN single point with band energies (5 atoms, 243 k-points, bands at 4 k-points): 9 s on 4 vCPUs (AMD EPYC).", "Our DFT code, r²SCAN DFPT Γ-point phonons, permittivity and Born charges with their ground state (5 atoms, 144 k-points, further k-points of its own for the field's response): 17 s on 16 vCPUs (AMD EPYC).", "pydefect, finite-size charge corrections, 25 runs: 2 to 3 s each on 4 vCPUs (AMD EPYC), summing to 55 s.", "Its runs, timed or not, include those on the perfect crystal, and any on an element, but not those behind its hull of competing phases."]}}